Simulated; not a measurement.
{"formula": "ZnCrTiS4", "space_group": "Imma", "property": "Bader charges", "method": {"name": "r²SCAN, with Bader's analysis of the density", "program": "our DFT code", "known_error": "In our tests on over 100 crystals, our DFT code's and VASP's mean charges of an element differed by 0.01 e in the median, and by about 0.3 e at most, in perchlorates, where our DFT code's match a calculation with all the electrons."}, "notes": ["Sites are numbered by element in the order of the structure's list, and are given only where an element's atoms differ by 0.05 e or more.", "A Bader charge is not an oxidation state: in a salt it's usually smaller, and in an alloy it also counts how the atoms share the space.", "Our own script averages the atoms' charges, and gives any maximum of the density on a bond between two like atoms of a non-metal or metalloid to those atoms.", "The remaining notes are on the crystal's structure and ground state.", "r²SCAN can choose the wrong magnetic order, or give one to a crystal that really has none."], "caution": "The crystal's structure or ground state is in some doubt; see the notes after the results.", "structure": {"cell": {"a": 7.081, "b": 7.216, "c": 10.08}, "sites": [["Zn", "4e", 0, 0.25, 0.6279], ["Cr", "4a", 0, 0, 0], ["Ti", "4c", 0.25, 0.25, 0.25], ["S", "8h", 0, 0.012, 0.2405], ["S", "8i", 0.2301, 0.25, 0.0049]], "relaxed_in": "r²SCAN", "starting_structure": "a calculated one from the Alexandria database"}, "values": {"mean_charges_e": {"Zn": 0.97, "Cr": 1.42, "Ti": 1.74, "S": -1.03}, "charges_of_unlike_sites_e": {"S1": -1.06, "S2": -1.01}, "mean_basin_volumes_Å3": {"Zn": 13.3, "Cr": 9.8, "Ti": 9.5, "S": 24.0}}, "ground_state": {"method": "r²SCAN", "program": "our DFT code", "energy_above_hull_meV_per_atom": 35, "magnetic_order": "antiferromagnetic", "kind_of_order_is_decided_in_this_method": false}, "notes_on_the_results": {"notes": ["The remaining notes are on the crystal's structure and ground state.", "The magnetic order is undecided, since the lowest states are too close to rank with confidence.", "In its magnetic order, a distortion strains the crystal by up to 0.3% and shifts atoms by up to 0.04 Å, which is averaged out in the structure that is given.", "Calculated moments can open a gap as narrow as this crystal's in one that is really a metal, as r²SCAN's do in TaSe₂, though a real gap may also be wider."]}, "run_times": {"this_property": ["Our DFT code, r²SCAN single point with Bader charges (28 atoms, 192 k-points, spin-polarised): 2.7 min on 16 vCPUs (AMD EPYC)."]}}